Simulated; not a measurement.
{"formula": "C12H18N4O6", "space_group": "P2_1/c", "property": "orbital make-up of the electronic states", "method": {"name": "r²SCAN+rVV10, with Löwdin's projections of the states", "program": "our DFT code", "known_error": "In our tests on 61 crystals, our DFT code and VASP agreed within 0.05 eV on a centre and 1 point on a share nine times in ten, but another choice of orbitals often changes a share by 10 to 60% of itself, and typically moves a centre by 0.1 eV, or by 0.3 for an early metal's d and 0.7 for a metal's p."}, "notes": ["Our DFT code projects the states on free atoms' orbitals, made orthogonal by Löwdin's method, and our own script averages over energy, so counts and shares are approximate.", "A shell's centre is the mean energy of the middle 80% of its filled states, over all its element's atoms, and its marks are the means around their 10% and 90% points. Its count includes its share of the bonds, so a formally empty shell has one too.", "What a shell has below the lowest energy that is counted, as in the 2s bands of N, O and F, is left out, so its count can be short.", "Energies are from the valence-band top, and states are counted down to −12 eV. A shell may have gaps between its marks, so its centre is a mean and needn't be a level. Weight in a distant band can pull a mark far out, and the centre too.", "The shares of the highest filled and the lowest empty state are means over any states that are degenerate with them. Those within 0.3 eV can differ, since a flatter band nearby can outweigh that state.", "The rest of the states lies in shells that aren't named, such as most elements' outer s, or in no orbital, as between the atoms.", "The remaining notes are on the crystal's structure and ground state.", "In a crystal of molecules, the gap in r²SCAN+rVV10 was typically 35 to 45% narrower than by G₀W₀ in our tests."], "structure": {"cell": {"a": 10.301, "b": 8.44, "c": 8.333, "beta": 96.84}, "sites": [["C", "4e", -0.002, 0.2169, 0.3907], ["C", "4e", 0.0828, 0.6366, 0.6229], ["C", "4e", 0.206, 0.6373, 0.7278], ["C", "4e", 0.3011, 0.9953, 0.2121], ["C", "4e", 0.311, 0.1237, 0.736], ["C", "4e", 0.3857, 0.2595, 0.8202], ["H", "4e", 0.031, 0.1878, 0.2743], ["H", "4e", 0.0621, 0.6171, 0.0786], ["H", "4e", 0.082, 0.2313, 0.4811], ["H", "4e", 0.2307, 0.0864, 0.8017], ["H", "4e", 0.2728, 0.1549, 0.6125], ["H", "4e", 0.3607, 0.6615, 0.4799], ["H", "4e", 0.3769, 0.0231, 0.7307], ["H", "4e", 0.416, 0.2334, 0.9468], ["H", "4e", 0.4698, 0.2054, 0.2607], ["O", "4e", 0.2985, 0.1035, 0.3244], ["O", "4e", 0.353, 0.741, 0.9128], ["O", "4e", 0.3743, 0.5049, 0.6069], ["N", "4e", 0.0578, 0.5021, 0.5495], ["N", "4e", 0.2333, 0.7555, 0.8236]], "relaxed_in": "r²SCAN+rVV10", "starting_structure": "a measured one from the Crystallography Open Database"}, "values": {"filled_shells": {"C 2p": {"electrons_per_atom": 2.6, "centre_eV": -5.06, "lower_mark_eV": -8.9, "upper_mark_eV": -2.1}, "H 1s": {"electrons_per_atom": 0.6, "centre_eV": -5.01, "lower_mark_eV": -9.6, "upper_mark_eV": -2.7}, "O 2p": {"electrons_per_atom": 4.4, "centre_eV": -4.62, "lower_mark_eV": -8.5, "upper_mark_eV": -1.5}, "N 2p": {"electrons_per_atom": 3.2, "centre_eV": -3.87, "lower_mark_eV": -8.1, "upper_mark_eV": -0.2}}, "shares_within_0.3_eV_of_the_valence_band_top_percent": {"N 2p": 56, "C 2p": 20, "O 2p": 14, "H 1s": 1, "the rest": 9}, "shares_within_0.3_eV_of_the_conduction_band_bottom_percent": {"N 2p": 45, "C 2p": 40, "O 2p": 10, "H 1s": 3, "the rest": 2}, "shares_of_the_highest_filled_state_percent": {"N 2p": 65, "C 2p": 16, "O 2p": 4, "H 1s": 1, "the rest": 14}, "shares_of_the_lowest_empty_state_percent": {"N 2p": 46, "C 2p": 38, "O 2p": 10, "H 1s": 3, "the rest": 3}}, "ground_state": {"method": "r²SCAN+rVV10", "program": "our DFT code", "energy_above_hull_meV_per_atom": 326, "magnetic_order": "none"}, "notes_on_the_results": {"notes": ["The remaining notes are on the crystal's structure and ground state.", "Its volume ends 9% smaller than in the measured structure from which it began. The calculation leaves out thermal and zero-point expansion."]}, "run_times": {"this_property": ["Our DFT code, r²SCAN+rVV10 single point with density of states (80 atoms, 3×3×3 k-mesh, 294-point k-mesh for the density of states): 72 s on 16 vCPUs (AMD EPYC)."]}}